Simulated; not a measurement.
{"material": "Sb on AlGaAs₂(001)", "family": "semiconductors under one contact", "design": {"semiconductor": "AlGaAs2", "face": "(001)", "contact": "Sb"}, "name": "Sb on AlGaAs₂(001)", "semiconductor": "AlGaAs2", "semiconductor_face": "(001)", "contact": "Sb", "contact_structure": "arsenic type", "contact_space_group": "R-3m", "spin": "none, so any magnetic order is left out", "terminating_element": null, "segregated_element": null, "method": "Periodic cells of alternating semiconductor and contact, each with two interfaces and its own orientation of the contact, which takes the strain. The learned potential PET-MAD chose each cell's endings and arrangement. Our DFT code then relaxed all but the semiconductor's middle in r²SCAN (PAW, 480 eV). A barrier joins r²SCAN's Fermi level to the bulk's HSE06 band edges through the electrostatic potential in that middle, with spin–orbit coupling in the valence edge. It and the interface energy are means of the cell's two interfaces. The interface energy is against the bulk semiconductor and the strained contact, whose strain energy is the learned potential's, at the chemical potentials given, which are in the middle of any range that is left free, and against the pure element for any added atoms. That with no reservoir has each cell at the potentials that favour it least, of those that the two crystals allow with the difference between the two mixed elements held as given. A relaxation has settled once its forces are under 0.12 eV/Å and the next step promises under 0.03 eV, or once they are under 0.35 eV/Å and two steps have gained under 0.03 eV.", "check_against_measurements": {"summary": "The calculated electron barriers were compared with 84 published values, for cleanly laid metals and a few silicides on 16 semiconductors, and their difference between two semiconductors under one contact was 0.42 eV off (root mean square), or 0.38 eV without two partly finished cases. Diamond, SiC, GaN and ZnO were then set aside, as their barriers had been 0.6 to 1.2 eV off in separate checks of changing the contact, and on the other eleven it was 0.30 eV off, against 0.58 eV for predicting none, with barriers that were 0.16 eV too low on average, and nearly 0.4 eV on ZnS, ZnTe and CdTe. The difference between two contacts on one III–V crystal was worse than predicting none, and so was that between two nitrides or other such compounds on Si or Ge. On Ge, counting a later comparison, six of the seven contacts that were calculated under 0.35 eV measure 0.49 to 0.60. The ordered alloys, InAs, GaSb, AlSb, AlP, BP, BAs, BeTe, CdSe, the polar faces of CdS, compound contacts on any of these but Si and Ge, hole barriers, interface energies and the effect of changing the face are unchecked.", "properties": {"electron barrier": {"bar": "missed, with an error in a change of 0.42 eV, against a bar of 0.40 and 1.50 for predicting no change, once two partly finished cases are counted", "least_change_taken_as_resolved": "0.45 eV"}}, "failed": {"a barrier's change between two contacts on one III–V crystal": "an error in a change of 0.22 eV, against a bar of 0.40 and 0.17 for predicting no change", "a barrier's change between two nitrides or other such compounds on Si or Ge": "an error in a change of 0.36 eV, against a bar of 0.40 and 0.26 for predicting no change"}}, "notes": ["arsenic's chemical potential is against its layers as r²SCAN relaxed them, which lie much further apart than in grey arsenic", "every interface is clean and at 0 K; the search lets the outer 3 to 4 Å of each crystal mix, which for a reactive metal can take up most or all of the contact, as that may be only 11 Å thick", "the search is short and can miss the lowest arrangement, and the barriers have no image lowering or band bending", "the k-mesh is shifted to leave out the zone's centre, so states at a band's very edge aren't sampled; a negative barrier means that the Fermi level lies in the band, and its size is rough", "VASP supplied the band edges' small steps from the k-mesh to the true extrema, and the spin–orbit shift", "the two mixed elements' chemical potentials differ as the energies of formation of AlAs and GaAs do, or as nearly as the contact allows", "AlGaAs₂ is an ordered crystal, which stands for the alloy with equal parts", "a parent compound's calculated gap is 0.2 to 0.4 eV too narrow, so this crystal's is probably narrower than the real alloy's"], "caution": "Some of these results are doubtful; see the notes after them.", "electron_barrier_eV": 0.99, "hole_barrier_eV": 0.75, "hse06_band_gap_eV": 1.74, "interface_energy_J_per_m2": 0.7, "interface_energy_with_no_reservoir_J_per_m2": 0.84, "values_are": "means over the cells", "cells_without_a_result": 0, "barrier_standard_error_eV": 0.23, "barrier_standard_error_is": "from these cells' scatter", "chemical_potentials_against_the_elements_eV": {"Al": -0.79, "Ga": -0.45, "As": -0.45, "Sb": 0.0}, "cells": [{"contact_face": "(02-21)", "contact_strains_percent": [0.1, -5.3], "area_angstrom2": 96.7, "formula": "Al24As48Ga28Sb42", "electron_barrier_eV": 0.73, "hole_barrier_eV": 1.01, "interface_energy_J_per_m2": 0.64, "k_mesh": [4, 2, 1], "largest_force_eV_per_angstrom": 0.094, "relaxation_settled": true, "thickest_mixed_layer_angstrom": 0.0, "contact_atoms": 42, "contact_atoms_over_3.6_angstrom_from_the_semiconductors": 30, "structure_from_the_learned_potential": {"lattice_angstrom": [[-8.029, 0.0, 0.0], [-4.015, -12.044, 0.0], [3.385, -0.876, 37.783]], "species": ["Sb", "Sb", "Sb", "Sb", "Sb", "Sb", "Sb", "Sb", "Sb", "Sb", "Sb", "Ga", "Sb", "Ga", "Ga", "Ga", "Ga", "As", "As", "As", "As", "As", "As", "Al", "Al", "Al", "Al", "Al", "Al", "As", "As", "As", "As", "As", "As", "Ga", "Ga", "Ga", "Ga", "Ga", "Ga", "As", "As", "As", "As", "As", "As", "Al", "Al", "Al", "Al", "Al", "Al", "As", "As", "As", "As", "As", "As", "Ga", "Ga", "Ga", "Ga", "Ga", "Ga", "As", "As", "As", "As", "As", "As", "Al", "Al", "Al", "Al", "Al", "Al", "As", "As", "As", "As", "As", "As", "Ga", "Ga", "Ga", "Ga", "Ga", "Ga", "As", "As", "As", "As", "As", "As", "Al", "Al", "Al", "Al", "Al", "Al", "As", "As", "As", "As", "As", "As", "Ga", "Ga", "Ga", "Ga", "Ga", "Sb", "Sb", "Sb", "Sb", "Sb", "Sb", "Sb", "Sb", "Sb", "Sb", "Sb", "Sb", "Sb", "Sb", "Sb", "Sb", "Sb", "Sb", "Sb", "Sb", "Sb", "Sb", "Sb", "Sb", "Sb", "Sb", "Sb", "Sb", "Sb", "Sb"], "cartesian_positions_angstrom": [[-6.29, -1.767, -17.233], [-4.973, -5.9, -16.815], [-3.931, -10.025, -17.064], [-6.544, -8.292, -16.311], [-8.169, -4.184, -16.194], [-1.609, -1.637, -15.704], [-8.887, -6.79, -15.101], [-4.254, -2.041, -14.622], [-3.644, -6.156, -14.303], [-8.54, -10.218, -14.524], [-3.36, -10.486, -14.253], [-3.945, -3.964, -12.861], [-7.927, -3.326, -12.946], [-4.032, -8.293, -12.827], [-4.059, -0.129, -12.782], [-8.231, -8.168, -12.832], [-7.947, -0.586, -12.591], [-6.116, -8.07, -11.525], [-1.989, -3.911, -11.342], [-5.898, -3.956, -11.31], [-2.015, -0.012, -11.418], [-10.119, -8.026, -11.301], [-5.965, -0.042, -11.226], [-6.041, -6.07, -10.027], [-6.053, -10.029, -9.998], [-10.016, -5.988, -9.95], [-2.024, -1.933, -9.885], [-10.051, -10.032, -9.88], [-5.953, -2.001, -9.802], [-4.031, -6.001, -8.586], [-8.01, -6.025, -8.558], [-8.026, -2.007, -8.509], [-4.062, -10.033, -8.544], [-8.02, -10.038, -8.524], [-3.971, -2.007, -8.426], [-4.019, -8.018, -7.121], [-8.022, -8.027, -7.1], [-8.026, -4.021, -7.098], [-0.007, 0.012, -7.092], [-4.013, -4.042, -7.07], [-8.02, -12.017, -7.054], [-10.04, -8.026, -5.69], [-1.998, -4.029, -5.67], [-6.015, -8.023, -5.68], [-6.026, -4.02, -5.668], [-10.044, -12.037, -5.668], [-6.011, -12.04, -5.655], [-10.037, -10.037, -4.256], [-2.007, -6.022, -4.256], [-6.022, -10.037, -4.256], [-6.022, -6.022, -4.256], [-6.022, -2.007, -4.256], [-2.007, -2.007, -4.256], [-8.029, -10.037, -2.844], [-8.029, -6.022, -2.844], [-4.015, -10.037, -2.844], [-4.015, -6.022, -2.844], [-4.015, -2.007, -2.844], [-8.029, -2.007, -2.844], [-8.029, -8.029, -1.422], [-8.029, -4.015, -1.422], [-4.015, -8.029, -1.422], [-4.015, -4.015, -1.422], [-8.029, -12.044, -1.422], [0.0, 0.0, -1.422], [-10.037, -8.029, 0.0], [-2.007, -4.015, 0.0], [-6.022, -8.029, 0.0], [-6.022, -4.015, 0.0], [-10.037, -12.044, 0.0], [-6.022, -12.044, 0.0], [-10.037, -10.037, 1.411], [-2.007, -6.022, 1.411], [-6.022, -10.037, 1.411], [-6.022, -6.022, 1.411], [-6.022, -2.007, 1.411], [-2.007, -2.007, 1.411], [-8.029, -10.037, 2.822], [-8.029, -6.022, 2.822], [-4.015, -10.037, 2.822], [-4.015, -6.022, 2.822], [-4.015, -2.007, 2.822], [-8.029, -2.007, 2.822], [-8.029, -8.029, 4.245], [-8.029, -4.015, 4.245], [-4.015, -8.029, 4.245], [-4.015, -4.015, 4.245], [-8.029, -12.044, 4.245], [0.0, 0.0, 4.245], [-10.03, -7.988, 5.703], [-2.008, -4.047, 5.692], [-6.026, -8.027, 5.653], [-6.024, -4.039, 5.703], [-10.033, -11.997, 5.664], [-6.023, -12.1, 5.673], [-6.039, -10.057, 6.99], [-6.031, -1.971, 7.018], [-10.013, -9.992, 7.088], [-1.981, -2.067, 7.097], [-6.084, -6.069, 7.12], [-10.025, -6.003, 7.168], [-4.064, -10.023, 8.422], [-7.97, -10.024, 8.477], [-4.034, -1.992, 8.46], [-7.981, -2.048, 8.502], [-4.063, -6.135, 8.561], [-8.042, -6.032, 8.654], [-11.943, -12.036, 9.795], [-7.226, -3.995, 9.842], [-7.947, -12.036, 9.883], [-4.251, -8.159, 10.045], [-7.943, -8.095, 10.033], [-4.483, -4.029, 10.165], [-10.142, -8.872, 11.454], [-5.891, -11.875, 11.539], [-9.975, -11.763, 11.494], [-6.139, -7.579, 11.913], [-7.517, -3.41, 12.45], [-7.136, -9.926, 13.297], [-1.976, -2.175, 13.158], [-8.621, -5.898, 13.239], [-10.016, -8.627, 14.322], [-4.807, -0.617, 14.24], [-3.565, -4.828, 13.857], [-4.395, -7.208, 15.192], [-5.722, -3.222, 15.167], [-11.135, -11.174, 15.098], [-6.078, -9.829, 16.009], [-7.504, -5.81, 15.886], [-0.789, -1.772, 15.815], [-8.395, -8.462, 17.156], [-1.844, -4.338, 16.662], [-3.076, -0.36, 16.904], [-10.108, -10.985, 17.768], [-3.366, -6.915, 17.874], [-4.767, -2.991, 18.079], [-4.294, -9.501, 18.873], [-5.717, -5.594, 18.904], [-7.055, -1.688, 19.322], [-6.073, -12.088, 19.685], [-7.366, -8.318, 19.921], [-8.747, -4.067, 19.371]]}, "structure_relaxed_in_r2scan": {"lattice_angstrom": [[-8.029, 0.0, 0.0], [-4.015, -12.044, 0.0], [3.369, -0.878, 37.809]], "species": ["Sb", "Sb", "Sb", "Sb", "Sb", "Sb", "Sb", "Sb", "Sb", "Sb", "Sb", "Ga", "Sb", "Ga", "Ga", "Ga", "Ga", "As", "As", "As", "As", "As", "As", "Al", "Al", "Al", "Al", "Al", "Al", "As", "As", "As", "As", "As", "As", "Ga", "Ga", "Ga", "Ga", "Ga", "Ga", "As", "As", "As", "As", "As", "As", "Al", "Al", "Al", "Al", "Al", "Al", "As", "As", "As", "As", "As", "As", "Ga", "Ga", "Ga", "Ga", "Ga", "Ga", "As", "As", "As", "As", "As", "As", "Al", "Al", "Al", "Al", "Al", "Al", "As", "As", "As", "As", "As", "As", "Ga", "Ga", "Ga", "Ga", "Ga", "Ga", "As", "As", "As", "As", "As", "As", "Al", "Al", "Al", "Al", "Al", "Al", "As", "As", "As", "As", "As", "As", "Ga", "Ga", "Ga", "Ga", "Ga", "Sb", "Sb", "Sb", "Sb", "Sb", "Sb", "Sb", "Sb", "Sb", "Sb", "Sb", "Sb", "Sb", "Sb", "Sb", "Sb", "Sb", "Sb", "Sb", "Sb", "Sb", "Sb", "Sb", "Sb", "Sb", "Sb", "Sb", "Sb", "Sb", "Sb"], "cartesian_positions_angstrom": [[-6.261, -1.75, -17.279], [-4.926, -5.928, -16.841], [-3.883, -10.08, -17.111], [-6.493, -8.28, -16.311], [-8.121, -4.216, -16.209], [-1.614, -1.719, -15.665], [-8.925, -6.796, -15.161], [-4.258, -2.068, -14.599], [-3.671, -6.124, -14.291], [-8.54, -10.198, -14.527], [-3.356, -10.474, -14.26], [-3.981, -3.974, -12.827], [-7.947, -3.363, -12.931], [-4.045, -8.272, -12.832], [-4.047, -0.112, -12.808], [-8.229, -8.115, -12.877], [-7.946, -0.586, -12.609], [-6.127, -8.071, -11.508], [-1.999, -3.922, -11.326], [-5.929, -3.955, -11.281], [-2.01, -0.01, -11.408], [-10.116, -8.031, -11.316], [-5.957, -0.042, -11.239], [-6.044, -6.076, -10.024], [-6.056, -10.034, -10.004], [-10.021, -6.003, -9.96], [-2.028, -1.936, -9.893], [-10.046, -10.036, -9.906], [-5.966, -1.994, -9.81], [-4.032, -6.006, -8.573], [-8.016, -6.028, -8.544], [-8.033, -2.003, -8.494], [-4.056, -10.034, -8.542], [-8.023, -10.038, -8.516], [-3.977, -1.997, -8.422], [-4.018, -8.022, -7.128], [-8.023, -8.028, -7.103], [-8.029, -4.022, -7.102], [-0.011, 0.014, -7.095], [-4.014, -4.039, -7.08], [-8.025, -12.015, -7.058], [-10.041, -8.027, -5.687], [-2.001, -4.028, -5.669], [-6.015, -8.023, -5.678], [-6.026, -4.018, -5.669], [-10.048, -12.036, -5.666], [-6.016, -12.038, -5.653], [-10.037, -10.037, -4.256], [-2.007, -6.022, -4.256], [-6.022, -10.037, -4.256], [-6.022, -6.022, -4.256], [-6.022, -2.007, -4.256], [-2.007, -2.007, -4.256], [-8.029, -10.037, -2.844], [-8.029, -6.022, -2.844], [-4.015, -10.037, -2.844], [-4.015, -6.022, -2.844], [-4.015, -2.007, -2.844], [-8.029, -2.007, -2.844], [-8.029, -8.029, -1.422], [-8.029, -4.015, -1.422], [-4.015, -8.029, -1.422], [-4.015, -4.015, -1.422], [-8.029, -12.044, -1.422], [0.0, 0.0, -1.422], [-10.037, -8.029, 0.0], [-2.007, -4.015, 0.0], [-6.022, -8.029, 0.0], [-6.022, -4.015, 0.0], [-10.037, -12.044, 0.0], [-6.022, -12.044, 0.0], [-10.037, -10.037, 1.411], [-2.007, -6.022, 1.411], [-6.022, -10.037, 1.411], [-6.022, -6.022, 1.411], [-6.022, -2.007, 1.411], [-2.007, -2.007, 1.411], [-8.029, -10.037, 2.822], [-8.029, -6.022, 2.822], [-4.015, -10.037, 2.822], [-4.015, -6.022, 2.822], [-4.015, -2.007, 2.822], [-8.029, -2.007, 2.822], [-8.029, -8.029, 4.245], [-8.029, -4.015, 4.245], [-4.015, -8.029, 4.245], [-4.015, -4.015, 4.245], [-8.029, -12.044, 4.245], [0.0, 0.0, 4.245], [-10.03, -7.986, 5.684], [-2.01, -4.037, 5.676], [-6.029, -8.023, 5.639], [-6.025, -4.035, 5.689], [-10.035, -11.996, 5.649], [-6.026, -12.092, 5.66], [-6.044, -10.052, 6.998], [-6.04, -1.965, 7.026], [-10.012, -9.991, 7.09], [-1.988, -2.054, 7.098], [-6.082, -6.065, 7.122], [-10.019, -5.998, 7.158], [-4.064, -10.0, 8.393], [-7.974, -10.02, 8.476], [-4.043, -1.969, 8.457], [-7.998, -2.034, 8.488], [-4.055, -6.117, 8.535], [-8.045, -6.027, 8.632], [-11.943, -12.004, 9.773], [-7.28, -3.985, 9.853], [-7.984, -12.014, 9.923], [-4.271, -8.138, 10.027], [-7.974, -8.091, 10.045], [-4.491, -4.016, 10.114], [-10.173, -8.855, 11.444], [-5.888, -11.875, 11.548], [-10.033, -11.726, 11.521], [-6.144, -7.62, 11.891], [-7.503, -3.388, 12.439], [-7.152, -9.938, 13.294], [-1.993, -2.206, 13.138], [-8.58, -5.883, 13.298], [-10.032, -8.61, 14.323], [-4.769, -0.701, 14.295], [-3.558, -4.826, 13.85], [-4.402, -7.219, 15.19], [-5.664, -3.266, 15.216], [-11.099, -11.211, 15.116], [-6.043, -9.822, 15.98], [-7.5, -5.796, 15.959], [-0.83, -1.758, 15.769], [-8.384, -8.451, 17.127], [-1.852, -4.33, 16.724], [-3.113, -0.34, 16.889], [-10.092, -11.042, 17.771], [-3.337, -6.936, 17.866], [-4.725, -2.998, 18.091], [-4.258, -9.52, 18.886], [-5.687, -5.618, 18.925], [-6.989, -1.659, 19.395], [-6.024, -12.103, 19.684], [-7.327, -8.379, 19.923], [-8.71, -4.015, 19.382]]}}, {"contact_face": "(11-20)", "contact_strains_percent": [6.8, 3.9], "area_angstrom2": 96.7, "formula": "Al25As52Ga31Sb42", "electron_barrier_eV": 0.81, "hole_barrier_eV": 0.93, "interface_energy_J_per_m2": 0.58, "k_mesh": [4, 2, 1], "largest_force_eV_per_angstrom": 0.034, "relaxation_settled": true, "thickest_mixed_layer_angstrom": 1.2, "contact_atoms": 42, "contact_atoms_over_3.6_angstrom_from_the_semiconductors": 29, "structure_from_the_learned_potential": {"lattice_angstrom": [[8.029, 0.0, 0.0], [0.0, 12.044, 0.0], [-3.095, -4.29, 40.48]], "species": ["Sb", "Sb", "Sb", "Sb", "Sb", "Sb", "Sb", "Sb", "Sb", "Sb", "Sb", "Sb", "Ga", "Ga", "Ga", "Ga", "Ga", "Ga", "As", "As", "As", "As", "As", "As", "Al", "Al", "Al", "Al", "Al", "Al", "As", "As", "As", "As", "As", "As", "Ga", "Ga", "Ga", "Ga", "Ga", "Ga", "As", "As", "As", "As", "As", "As", "Al", "Al", "Al", "Al", "Al", "Al", "As", "As", "As", "As", "As", "As", "Ga", "Ga", "Ga", "Ga", "Ga", "Ga", "As", "As", "As", "As", "As", "As", "Al", "Al", "Al", "Al", "Al", "Al", "As", "As", "As", "As", "As", "As", "Ga", "Ga", "Ga", "Ga", "Ga", "Ga", "As", "As", "As", "As", "As", "As", "Al", "Al", "Al", "Al", "Al", "Al", "As", "As", "As", "As", "As", "As", "Ga", "Ga", "Ga", "Ga", "Ga", "Ga", "As", "As", "As", "As", "Sb", "Sb", "Al", "Sb", "Ga", "Sb", "Sb", "Sb", "Sb", "Sb", "Sb", "Sb", "Sb", "Sb", "Sb", "Sb", "Sb", "Sb", "Sb", "Sb", "Sb", "Sb", "Sb", "Sb", "Sb", "Sb", "Sb", "Sb", "Sb", "Sb", "Sb", "Sb"], "cartesian_positions_angstrom": [[5.779, 2.892, -16.768], [5.744, 8.625, -17.001], [3.542, 10.422, -17.106], [0.046, 1.237, -16.975], [2.988, 5.07, -16.946], [0.581, 6.662, -16.926], [3.659, 2.036, -14.508], [0.289, 10.03, -14.564], [4.598, 6.061, -14.485], [7.497, 6.045, -14.32], [3.14, 10.026, -14.32], [0.767, 1.977, -14.315], [4.081, 4.028, -12.836], [7.987, 8.149, -12.767], [3.894, 0.065, -12.787], [0.111, 11.939, -12.763], [3.964, 7.98, -12.796], [0.065, 4.012, -12.778], [6.013, 12.046, -11.488], [5.975, 8.113, -11.356], [1.97, 7.978, -11.34], [6.061, 3.962, -11.374], [2.078, 4.08, -11.366], [2.011, 12.044, -11.215], [6.024, 6.034, -9.979], [6.031, 1.962, -9.957], [6.002, 10.103, -9.939], [2.017, 2.063, -9.907], [2.021, 9.994, -9.89], [2.005, 6.024, -9.88], [8.015, 10.04, -8.53], [4.034, 2.013, -8.526], [8.005, 6.026, -8.524], [4.039, 6.022, -8.526], [8.024, 2.014, -8.527], [4.025, 10.042, -8.499], [0.008, 12.048, -7.096], [4.028, 4.017, -7.091], [4.013, 12.055, -7.083], [8.02, 8.036, -7.093], [8.013, 4.017, -7.091], [4.033, 8.027, -7.086], [6.028, 0.002, -5.671], [6.021, 4.016, -5.66], [6.028, 8.028, -5.66], [2.008, 0.002, -5.666], [2.007, 4.015, -5.68], [2.01, 8.029, -5.679], [6.022, 10.037, -4.256], [6.022, 2.007, -4.256], [6.022, 6.022, -4.256], [2.007, 10.037, -4.256], [2.007, 2.007, -4.256], [2.007, 6.022, -4.256], [0.0, 10.037, -2.844], [0.0, 2.007, -2.844], [0.0, 6.022, -2.844], [4.015, 10.037, -2.844], [4.015, 2.007, -2.844], [4.015, 6.022, -2.844], [0.0, 0.0, -1.422], [8.029, 4.015, -1.422], [8.029, 8.029, -1.422], [4.015, 12.044, -1.422], [4.015, 4.015, -1.422], [4.015, 8.029, -1.422], [6.022, 0.0, 0.0], [6.022, 4.015, 0.0], [6.022, 8.029, 0.0], [2.007, 0.0, 0.0], [2.007, 4.015, 0.0], [2.007, 8.029, 0.0], [6.022, 10.037, 1.411], [6.022, 2.007, 1.411], [6.022, 6.022, 1.411], [2.007, 10.037, 1.411], [2.007, 2.007, 1.411], [2.007, 6.022, 1.411], [0.0, 10.037, 2.822], [0.0, 2.007, 2.822], [0.0, 6.022, 2.822], [4.015, 10.037, 2.822], [4.015, 2.007, 2.822], [4.015, 6.022, 2.822], [0.0, 0.0, 4.245], [8.029, 4.015, 4.245], [8.029, 8.029, 4.245], [4.015, 12.044, 4.245], [4.015, 4.015, 4.245], [4.015, 8.029, 4.245], [6.032, 0.002, 5.67], [6.023, 3.998, 5.688], [6.032, 8.04, 5.658], [1.997, -0.006, 5.674], [2.01, 3.997, 5.681], [1.997, 8.031, 5.676], [6.043, 6.038, 7.048], [2.026, 6.014, 7.068], [6.038, 10.041, 7.071], [2.006, 1.987, 7.097], [1.956, 10.039, 7.094], [6.024, 1.982, 7.108], [4.009, 10.047, 8.432], [4.052, 6.082, 8.459], [0.01, 5.998, 8.489], [4.008, 1.931, 8.525], [8.034, 1.975, 8.56], [7.988, 10.029, 8.56], [4.077, 4.032, 9.762], [3.932, 8.099, 9.898], [-0.0, 4.011, 9.928], [0.08, 7.96, 9.943], [3.877, 11.936, 9.972], [7.978, -0.002, 10.033], [2.117, 4.26, 11.204], [6.014, 8.022, 11.244], [5.978, 3.932, 11.335], [5.884, 0.004, 11.422], [2.023, 8.354, 11.652], [1.928, 11.644, 11.749], [2.848, 6.101, 12.739], [2.6, 2.202, 12.702], [5.352, 1.995, 12.815], [5.59, 6.032, 12.953], [6.624, 9.99, 13.004], [0.712, 3.247, 14.584], [2.251, 5.59, 15.29], [4.94, 8.954, 15.147], [2.529, 10.48, 15.197], [5.539, 2.219, 15.475], [7.903, 7.162, 15.372], [7.627, 0.291, 15.345], [3.694, 0.432, 16.993], [6.64, 5.401, 17.294], [1.136, 9.007, 17.354], [4.102, 6.894, 17.604], [6.586, 10.465, 17.416], [1.188, 1.942, 17.143], [7.599, 0.496, 19.477], [2.627, 4.991, 19.306], [5.054, 8.884, 19.645], [8.11, 6.486, 19.565], [2.733, 10.578, 19.606], [5.353, 2.231, 19.482], [3.854, 0.735, 21.598], [6.632, 4.577, 21.362], [1.293, 9.112, 21.712], [4.054, 6.057, 21.592], [6.825, 10.67, 21.701], [1.415, 2.386, 21.576]]}, "structure_relaxed_in_r2scan": {"lattice_angstrom": [[8.029, 0.0, 0.0], [0.0, 12.044, 0.0], [-3.148, -4.432, 40.501]], "species": ["Sb", "Sb", "Sb", "Sb", "Sb", "Sb", "Sb", "Sb", "Sb", "Sb", "Sb", "Sb", "Ga", "Ga", "Ga", "Ga", "Ga", "Ga", "As", "As", "As", "As", "As", "As", "Al", "Al", "Al", "Al", "Al", "Al", "As", "As", "As", "As", "As", "As", "Ga", "Ga", "Ga", "Ga", "Ga", "Ga", "As", "As", "As", "As", "As", "As", "Al", "Al", "Al", "Al", "Al", "Al", "As", "As", "As", "As", "As", "As", "Ga", "Ga", "Ga", "Ga", "Ga", "Ga", "As", "As", "As", "As", "As", "As", "Al", "Al", "Al", "Al", "Al", "Al", "As", "As", "As", "As", "As", "As", "Ga", "Ga", "Ga", "Ga", "Ga", "Ga", "As", "As", "As", "As", "As", "As", "Al", "Al", "Al", "Al", "Al", "Al", "As", "As", "As", "As", "As", "As", "Ga", "Ga", "Ga", "Ga", "Ga", "Ga", "As", "As", "As", "As", "Sb", "Sb", "Al", "Sb", "Ga", "Sb", "Sb", "Sb", "Sb", "Sb", "Sb", "Sb", "Sb", "Sb", "Sb", "Sb", "Sb", "Sb", "Sb", "Sb", "Sb", "Sb", "Sb", "Sb", "Sb", "Sb", "Sb", "Sb", "Sb", "Sb", "Sb", "Sb"], "cartesian_positions_angstrom": [[5.813, 2.988, -16.793], [5.724, 8.71, -17.096], [3.538, 10.54, -17.077], [-0.033, 1.277, -16.907], [2.968, 5.147, -16.956], [0.62, 6.791, -16.85], [3.589, 2.001, -14.552], [0.28, 10.022, -14.533], [4.663, 6.03, -14.498], [7.532, 6.046, -14.298], [3.114, 9.973, -14.316], [0.736, 1.966, -14.27], [4.076, 3.992, -12.878], [7.994, 8.14, -12.747], [3.878, 0.04, -12.819], [0.09, 11.924, -12.746], [3.97, 7.929, -12.808], [0.065, 4.001, -12.755], [5.989, 12.034, -11.481], [5.97, 8.095, -11.353], [1.98, 7.966, -11.336], [6.045, 3.951, -11.38], [2.091, 4.07, -11.366], [2.008, 12.033, -11.228], [6.016, 6.019, -9.994], [6.024, 1.954, -9.969], [6.003, 10.086, -9.949], [2.02, 2.05, -9.925], [2.024, 9.988, -9.905], [2.006, 6.01, -9.886], [8.017, 10.034, -8.528], [4.032, 2.007, -8.52], [8.0, 6.016, -8.526], [4.038, 6.015, -8.519], [8.025, 2.005, -8.531], [4.025, 10.035, -8.497], [0.011, 12.042, -7.103], [4.026, 4.011, -7.095], [4.012, 12.048, -7.089], [8.016, 8.028, -7.102], [8.01, 4.009, -7.1], [4.032, 8.021, -7.09], [6.028, 0.0, -5.677], [6.02, 4.014, -5.662], [6.027, 8.027, -5.662], [2.007, 0.001, -5.668], [2.003, 4.013, -5.684], [2.007, 8.028, -5.684], [6.022, 10.037, -4.256], [6.022, 2.007, -4.256], [6.022, 6.022, -4.256], [2.007, 10.037, -4.256], [2.007, 2.007, -4.256], [2.007, 6.022, -4.256], [0.0, 10.037, -2.844], [0.0, 2.007, -2.844], [0.0, 6.022, -2.844], [4.015, 10.037, -2.844], [4.015, 2.007, -2.844], [4.015, 6.022, -2.844], [0.0, 0.0, -1.422], [8.029, 4.015, -1.422], [8.029, 8.029, -1.422], [4.015, 12.044, -1.422], [4.015, 4.015, -1.422], [4.015, 8.029, -1.422], [6.022, 0.0, 0.0], [6.022, 4.015, 0.0], [6.022, 8.029, 0.0], [2.007, 0.0, 0.0], [2.007, 4.015, 0.0], [2.007, 8.029, 0.0], [6.022, 10.037, 1.411], [6.022, 2.007, 1.411], [6.022, 6.022, 1.411], [2.007, 10.037, 1.411], [2.007, 2.007, 1.411], [2.007, 6.022, 1.411], [0.0, 10.037, 2.822], [0.0, 2.007, 2.822], [0.0, 6.022, 2.822], [4.015, 10.037, 2.822], [4.015, 2.007, 2.822], [4.015, 6.022, 2.822], [0.0, 0.0, 4.245], [8.029, 4.015, 4.245], [8.029, 8.029, 4.245], [4.015, 12.044, 4.245], [4.015, 4.015, 4.245], [4.015, 8.029, 4.245], [6.031, 0.013, 5.667], [6.022, 3.997, 5.68], [6.031, 8.043, 5.649], [1.996, 0.0, 5.669], [2.009, 3.998, 5.677], [1.996, 8.036, 5.672], [6.039, 6.036, 7.044], [2.02, 6.016, 7.07], [6.041, 10.046, 7.066], [2.004, 1.991, 7.107], [1.956, 10.047, 7.096], [6.02, 1.992, 7.127], [4.013, 10.056, 8.419], [4.049, 6.088, 8.452], [0.002, 6.004, 8.482], [4.001, 1.937, 8.543], [8.037, 1.988, 8.572], [7.987, 10.038, 8.555], [4.06, 4.049, 9.784], [3.929, 8.112, 9.882], [0.009, 4.031, 9.946], [0.066, 7.971, 9.936], [3.883, 11.928, 9.985], [8.0, 0.0, 10.042], [2.108, 4.324, 11.246], [6.0, 8.041, 11.238], [5.978, 3.948, 11.338], [5.901, 0.018, 11.422], [2.017, 8.371, 11.633], [1.937, 11.576, 11.759], [2.906, 6.149, 12.755], [2.591, 2.183, 12.643], [5.322, 2.013, 12.807], [5.647, 6.04, 12.942], [6.65, 10.006, 12.979], [0.841, 3.187, 14.642], [2.351, 5.649, 15.323], [4.988, 9.004, 15.19], [2.552, 10.469, 15.207], [5.566, 2.228, 15.44], [8.028, 7.203, 15.433], [7.711, 0.378, 15.284], [3.764, 0.482, 16.963], [6.652, 5.422, 17.286], [1.14, 9.094, 17.38], [4.078, 6.881, 17.58], [6.519, 10.488, 17.397], [1.259, 1.941, 17.166], [7.494, 0.505, 19.539], [2.616, 4.949, 19.265], [5.074, 8.918, 19.6], [8.063, 6.428, 19.6], [2.75, 10.592, 19.626], [5.27, 2.138, 19.47], [3.84, 0.713, 21.672], [6.634, 4.586, 21.439], [1.25, 9.159, 21.643], [3.999, 6.021, 21.577], [6.727, 10.622, 21.679], [1.341, 2.306, 21.598]]}}, {"contact_face": "(01-12)", "contact_strains_percent": [3.4, -2.5], "area_angstrom2": 80.6, "formula": "Al20As40Ga23Sb40", "electron_barrier_eV": 1.44, "hole_barrier_eV": 0.3, "interface_energy_J_per_m2": 0.88, "k_mesh": [4, 4, 1], "largest_force_eV_per_angstrom": 0.066, "relaxation_settled": true, "thickest_mixed_layer_angstrom": 0.0, "contact_atoms": 40, "contact_atoms_over_3.6_angstrom_from_the_semiconductors": 29, "structure_from_the_learned_potential": {"lattice_angstrom": [[4.015, 8.029, 0.0], [-8.029, 4.015, 0.0], [-2.868, 3.217, 39.679]], "species": ["Sb", "Sb", "Sb", "Sb", "Sb", "Sb", "Sb", "Sb", "Ga", "Ga", "Ga", "Ga", "As", "As", "As", "As", "As", "Al", "Al", "Al", "Al", "Al", "As", "As", "As", "As", "As", "Ga", "Ga", "Ga", "Ga", "Ga", "As", "As", "As", "As", "As", "Al", "Al", "Al", "Al", "Al", "As", "As", "As", "As", "As", "Ga", "Ga", "Ga", "Ga", "Ga", "As", "As", "As", "As", "As", "Al", "Al", "Al", "Al", "Al", "As", "As", "As", "As", "As", "Ga", "Ga", "Ga", "Ga", "Ga", "As", "As", "As", "As", "As", "Al", "Al", "Al", "Al", "Al", "As", "As", "As", "As", "As", "Ga", "Ga", "Ga", "Ga", "Sb", "Sb", "Sb", "Sb", "Sb", "Sb", "Sb", "Sb", "Sb", "Sb", "Sb", "Sb", "Sb", "Sb", "Sb", "Sb", "Sb", "Sb", "Sb", "Sb", "Sb", "Sb", "Sb", "Sb", "Sb", "Sb", "Sb", "Sb", "Sb", "Sb", "Sb", "Sb"], "cartesian_positions_angstrom": [[-5.75, 2.014, -15.143], [2.384, 8.164, -15.049], [0.369, 4.006, -15.075], [-3.659, 6.065, -14.698], [-6.935, 5.218, -15.06], [-0.963, 7.257, -15.002], [-5.023, 9.241, -15.005], [-3.126, 3.046, -14.743], [0.008, 4.74, -12.466], [-4.092, 7.808, -12.64], [-0.055, 7.24, -12.378], [-3.926, 4.019, -12.408], [2.11, 8.007, -11.567], [-6.18, 4.043, -11.586], [1.984, 3.988, -11.233], [-2.074, 8.07, -11.282], [-1.909, 4.039, -11.136], [2.082, 6.131, -9.975], [-6.046, 5.89, -9.96], [-2.017, 1.856, -9.976], [-1.999, 10.183, -9.992], [-2.051, 6.082, -9.791], [-4.018, 2.009, -8.545], [-4.08, 6.022, -8.466], [0.05, 6.05, -8.527], [-3.979, 10.075, -8.517], [-0.015, 1.961, -8.533], [-4.005, 3.997, -7.087], [0.003, 4.011, -7.137], [-0.0, 8.043, -7.098], [-4.028, 8.057, -7.095], [-4.007, 12.046, -7.07], [-6.012, 4.01, -5.651], [1.994, 4.019, -5.67], [2.006, 8.033, -5.657], [-1.991, 4.012, -5.672], [-2.011, 8.031, -5.667], [-2.007, 10.037, -4.256], [-6.022, 6.022, -4.256], [2.007, 6.022, -4.256], [-2.007, 2.007, -4.256], [-2.007, 6.022, -4.256], [0.0, 10.037, -2.844], [-4.015, 6.022, -2.844], [-4.015, 10.037, -2.844], [0.0, 2.007, -2.844], [0.0, 6.022, -2.844], [-4.015, 4.015, -1.422], [-4.015, 8.029, -1.422], [0.0, 0.0, -1.422], [0.0, 4.015, -1.422], [0.0, 8.029, -1.422], [-6.022, 4.015, 0.0], [2.007, 4.015, 0.0], [2.007, 8.029, 0.0], [-2.007, 4.015, 0.0], [-2.007, 8.029, 0.0], [-2.007, 10.037, 1.411], [-6.022, 6.022, 1.411], [2.007, 6.022, 1.411], [-2.007, 2.007, 1.411], [-2.007, 6.022, 1.411], [0.0, 10.037, 2.822], [-4.015, 6.022, 2.822], [-4.015, 10.037, 2.822], [0.0, 2.007, 2.822], [0.0, 6.022, 2.822], [-4.015, 4.015, 4.245], [-4.015, 8.029, 4.245], [0.0, 0.0, 4.245], [0.0, 4.015, 4.245], [0.0, 8.029, 4.245], [-6.027, 4.076, 5.654], [2.012, 4.064, 5.655], [2.013, 7.997, 5.693], [-1.998, 3.98, 5.641], [-2.02, 7.956, 5.665], [-2.06, 10.035, 6.957], [-1.881, 1.991, 7.083], [1.912, 6.01, 7.18], [-6.08, 6.114, 7.101], [-1.929, 5.921, 7.133], [-4.032, 2.043, 8.305], [-4.007, 10.037, 8.526], [-4.015, 5.976, 8.497], [0.021, 2.273, 8.576], [-0.024, 5.768, 8.676], [-0.435, 7.998, 9.497], [-7.299, 4.163, 9.516], [-3.045, 7.977, 9.524], [-4.806, 3.927, 9.657], [-0.188, 1.045, 12.063], [1.76, 5.248, 12.371], [-2.251, 7.2, 12.245], [-4.199, 3.218, 12.204], [0.422, 8.37, 12.069], [-1.546, 4.33, 12.272], [-5.607, 6.343, 12.375], [-3.527, 10.329, 12.468], [1.388, 5.37, 15.25], [-2.653, 7.349, 15.268], [-0.622, 1.314, 15.392], [-4.615, 3.357, 15.384], [0.671, 8.212, 15.398], [-3.295, 10.21, 15.34], [-1.316, 4.181, 15.234], [-5.357, 6.195, 15.243], [-1.723, 4.393, 18.437], [-5.736, 6.397, 18.612], [0.305, 8.388, 18.384], [-3.74, 10.431, 18.581], [-2.382, 7.221, 18.416], [1.592, 5.262, 18.669], [-4.384, 3.234, 18.345], [-0.386, 1.227, 18.367], [-4.748, 3.412, 21.69], [-0.756, 1.383, 21.672], [-2.775, 7.413, 21.478], [1.274, 5.396, 21.583], [-5.483, 6.252, 21.511], [-1.444, 4.262, 21.638], [-3.43, 10.283, 21.543], [0.561, 8.234, 21.694]]}, "structure_relaxed_in_r2scan": {"lattice_angstrom": [[4.015, 8.029, 0.0], [-8.029, 4.015, 0.0], [-2.83, 3.179, 39.612]], "species": ["Sb", "Sb", "Sb", "Sb", "Sb", "Sb", "Sb", "Sb", "Ga", "Ga", "Ga", "Ga", "As", "As", "As", "As", "As", "Al", "Al", "Al", "Al", "Al", "As", "As", "As", "As", "As", "Ga", "Ga", "Ga", "Ga", "Ga", "As", "As", "As", "As", "As", "Al", "Al", "Al", "Al", "Al", "As", "As", "As", "As", "As", "Ga", "Ga", "Ga", "Ga", "Ga", "As", "As", "As", "As", "As", "Al", "Al", "Al", "Al", "Al", "As", "As", "As", "As", "As", "Ga", "Ga", "Ga", "Ga", "Ga", "As", "As", "As", "As", "As", "Al", "Al", "Al", "Al", "Al", "As", "As", "As", "As", "As", "Ga", "Ga", "Ga", "Ga", "Sb", "Sb", "Sb", "Sb", "Sb", "Sb", "Sb", "Sb", "Sb", "Sb", "Sb", "Sb", "Sb", "Sb", "Sb", "Sb", "Sb", "Sb", "Sb", "Sb", "Sb", "Sb", "Sb", "Sb", "Sb", "Sb", "Sb", "Sb", "Sb", "Sb", "Sb", "Sb"], "cartesian_positions_angstrom": [[-5.707, 2.034, -15.14], [2.409, 8.204, -15.04], [0.37, 4.069, -15.085], [-3.685, 6.057, -14.705], [-6.915, 5.243, -15.086], [-0.983, 7.244, -15.002], [-4.986, 9.28, -14.995], [-3.08, 3.04, -14.7], [0.004, 4.729, -12.436], [-4.091, 7.766, -12.63], [-0.045, 7.231, -12.336], [-3.948, 4.007, -12.371], [2.122, 8.015, -11.582], [-6.208, 4.018, -11.57], [1.988, 3.963, -11.226], [-2.08, 8.072, -11.281], [-1.916, 4.03, -11.118], [2.083, 6.124, -9.985], [-6.046, 5.865, -9.949], [-2.018, 1.848, -9.963], [-1.992, 10.174, -9.972], [-2.049, 6.08, -9.784], [-4.015, 2.0, -8.532], [-4.08, 6.013, -8.463], [0.056, 6.054, -8.524], [-3.984, 10.068, -8.517], [-0.015, 1.962, -8.525], [-4.004, 3.992, -7.08], [0.003, 4.011, -7.134], [0.001, 8.038, -7.086], [-4.032, 8.051, -7.093], [-4.01, 12.044, -7.067], [-6.014, 4.009, -5.659], [1.993, 4.019, -5.676], [2.005, 8.033, -5.66], [-1.99, 4.013, -5.678], [-2.015, 8.029, -5.675], [-2.007, 10.037, -4.256], [-6.022, 6.022, -4.256], [2.007, 6.022, -4.256], [-2.007, 2.007, -4.256], [-2.007, 6.022, -4.256], [0.0, 10.037, -2.844], [-4.015, 6.022, -2.844], [-4.015, 10.037, -2.844], [0.0, 2.007, -2.844], [0.0, 6.022, -2.844], [-4.015, 4.015, -1.422], [-4.015, 8.029, -1.422], [0.0, 0.0, -1.422], [0.0, 4.015, -1.422], [0.0, 8.029, -1.422], [-6.022, 4.015, 0.0], [2.007, 4.015, 0.0], [2.007, 8.029, 0.0], [-2.007, 4.015, 0.0], [-2.007, 8.029, 0.0], [-2.007, 10.037, 1.411], [-6.022, 6.022, 1.411], [2.007, 6.022, 1.411], [-2.007, 2.007, 1.411], [-2.007, 6.022, 1.411], [0.0, 10.037, 2.822], [-4.015, 6.022, 2.822], [-4.015, 10.037, 2.822], [0.0, 2.007, 2.822], [0.0, 6.022, 2.822], [-4.015, 4.015, 4.245], [-4.015, 8.029, 4.245], [0.0, 0.0, 4.245], [0.0, 4.015, 4.245], [0.0, 8.029, 4.245], [-6.033, 4.068, 5.665], [1.999, 4.038, 5.663], [2.013, 7.989, 5.687], [-1.995, 3.957, 5.654], [-2.013, 7.938, 5.654], [-2.057, 10.006, 6.941], [-1.868, 1.958, 7.1], [1.887, 5.999, 7.148], [-6.102, 6.098, 7.127], [-1.908, 5.912, 7.118], [-4.033, 2.034, 8.304], [-4.035, 9.951, 8.499], [-4.004, 5.954, 8.466], [-0.001, 2.198, 8.668], [-0.016, 5.741, 8.691], [-0.321, 7.988, 9.496], [-7.214, 4.053, 9.356], [-3.066, 7.927, 9.528], [-4.751, 3.932, 9.663], [-0.281, 1.261, 12.348], [1.727, 5.352, 12.376], [-2.261, 7.348, 12.189], [-4.193, 3.308, 12.211], [0.44, 8.456, 12.055], [-1.563, 4.484, 12.186], [-5.634, 6.46, 12.406], [-3.564, 10.5, 12.41], [1.383, 5.456, 15.247], [-2.655, 7.456, 15.286], [-0.638, 1.404, 15.317], [-4.622, 3.442, 15.349], [0.649, 8.297, 15.372], [-3.326, 10.343, 15.325], [-1.33, 4.309, 15.164], [-5.351, 6.29, 15.281], [-1.704, 4.426, 18.346], [-5.686, 6.41, 18.599], [0.346, 8.419, 18.34], [-3.713, 10.446, 18.538], [-2.385, 7.261, 18.33], [1.602, 5.284, 18.638], [-4.369, 3.278, 18.327], [-0.354, 1.223, 18.444], [-4.722, 3.399, 21.618], [-0.718, 1.373, 21.579], [-2.763, 7.41, 21.476], [1.31, 5.398, 21.554], [-5.457, 6.253, 21.504], [-1.427, 4.308, 21.58], [-3.428, 10.324, 21.569], [0.592, 8.246, 21.64]]}}], "notes_on_the_results": {"notes": ["the search could add or remove atoms at the chemical potentials given, as if from a reservoir, and the interface energy includes what that gained; had the two crystals been their only source, with pure elements left over or the alloy's proportions shifted, the same cells would give 0.84 J/m², or less if those elements reacted in turn", "along (001) this ordered alloy is a stack of pure planes, and the search tried only three of each face's four endings, so which parent compound's layer meets the contact, and a surplus of up to a plane, may come from that limit or from only a slight preference"]}, "run_times": ["structure search with the learned potential PET-MAD, 3 runs (123 to 150 atoms): 401 to 550 s each on 16 vCPUs (AMD EPYC, Intel Xeon).", "r²SCAN relaxation in our DFT code, 3 runs (123 to 150 atoms): 136 to 288 s each on 16 vCPUs (AMD EPYC).", "r²SCAN single point in our DFT code (142 atoms): 509 s on 16 vCPUs (AMD EPYC).", "r²SCAN single point in our DFT code (150 atoms): 151 s on 60 vCPUs (AMD EPYC).", "r²SCAN single point in our DFT code (123 atoms): 189 s on 16 vCPUs (AMD EPYC)."]}